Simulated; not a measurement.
{"material": "amorphous Sn₈₀In₂₀ oxide", "family": "amorphous oxide semiconductors", "design": {"base": "Sn", "second": "In", "second_percent": 20, "third": null, "third_percent": 0, "fourth": null, "fourth_percent": 0}, "nominal_atomic_percent": {"In": 6.9, "O": 65.52, "Sn": 27.59}, "method": "The learned potential PET-MAD-S 1.6 cooled 6 melts of about 100 atoms (starting temperature 3300 to 3700 K) at 72 to 230 K/ps, with its pressure corrected to DFT's, to 45% of their starting temperature, and then to 300 K in a few ps. r²SCAN+rVV10 then relaxed each glass's atoms and volume at 0 K. Springs kept the hot anions from pairing. So fast a quench leaves more disorder than a real glass has, and the composition may really crystallise or unmix. VASP then calculated the cells in r²SCAN+rVV10 at one k-point, without spin. A cell counts as relaxed if no force is over 0.15 eV/Å. A learned potential proposes how the ions follow a strain or a field, and directions in which it slides are pinned. That can leave one cell's modulus a fifth too high. The moduli are Voigt's averages, an upper bound. Neighbours are counted within 1.32 times the cation's usual distance to its three nearest anions, and their means are over the cations. The mean bond length averages each kind of bond's median. The formation energy is from the elements' crystals and molecules, whose runs had their own cutoff and k-meshes, with no correction. The electrons' responses are plain r²SCAN's. ε∞ is from our DFT code, by perturbation theory on a 3×3×3 mesh, with the cells as VASP had relaxed them. The ions' part of κ is VASP's, with Born charges from a finite field at one k-point. The spectrum is VASP's, of independent electrons on a 3×3×3 mesh, with the empty bands raised by HSE06's shift. Tauc's line is fitted where α is 30,000 to 200,000 per cm, and no gap is given where it ends well below the cells' lowest transitions. The index is at 633 nm, from our DFT code's ε∞, with that spectrum's dispersion.", "check_against_measurements": {"summary": "Against measurements on dense films and bulk glasses of oxides and oxynitrides, this method's mean error, and its root-mean-square error in a change, were: density 1% low and 5% (45 cases); Young's modulus 18% low and 21% (29 cases); index 1% high and 3% (34 cases); dielectric constant κ 3% low and 37% (76 cases); Tauc gap 13% low and 23% (31 cases, and 1 with no value). Over amorphous materials of all sorts, they were 1% high and 2% for 50 bond lengths, and 1% high and 13% for 53 coordination numbers. No formation energy or thermal conductivity was compared. Those cases had ε∞ from VASP's finite field at one k-point, so the index and κ with our DFT code's ε∞ haven't been compared with measurements.", "properties": {"density": {"bar": "met", "least_change_taken_as_resolved": "12%"}, "Young's modulus": {"bar": "missed, with an error in a change of 21% (23% among films), against a bar of 11% and 64% for predicting no change", "least_change_taken_as_resolved": "26%"}, "refractive index": {"bar": "missed, with an error in a change of 4.1% among films, against a bar of 3.5% and 19% for predicting no change", "least_change_taken_as_resolved": "7%"}, "dielectric constant κ": {"bar": "missed, with an error in a change of 37% (45% among films), against a bar of 15% and 90% for predicting no change", "least_change_taken_as_resolved": "57%"}, "mean bond length": {"bar": "missed, with an error in a change of 2.7% among films, against a bar of 2% and 22% for predicting no change", "least_change_taken_as_resolved": "4%"}, "mean coordination number": {"bar": "missed, with an error in a change of 13% (15% among films), against a bar of 10% and 69% for predicting no change", "least_change_taken_as_resolved": "17%"}}}, "density_g_per_cm3": {"mean": 6.541, "standard_error": 0.072, "cells": 6}, "youngs_modulus_gpa": {"mean": 115.072, "standard_error": 8.459, "cells": 5}, "refractive_index": {"mean": 2.148, "standard_error": 0.016, "cells": 4}, "static_dielectric_constant": {"mean": 14.587, "standard_error": 0.523, "cells": 4}, "tauc_gap_ev": {"mean": 2.129, "standard_error": 0.028, "cells": 4}, "mean_coordination": {"mean": 5.861, "standard_error": 0.05, "cells": 6}, "mean_bond_length_angstrom": {"mean": 2.085, "standard_error": 0.002, "cells": 6}, "formation_energy_ev_per_atom": {"mean": -1.733, "standard_error": 0.007, "cells": 6}, "reuss_lower_bound_on_youngs_modulus_gpa": 105.045, "neighbours": {"In": {"O": {"number": 5.976, "median_distance_angstrom": 2.168}}, "O": {"In": {"number": 0.635, "median_distance_angstrom": 2.168}, "Sn": {"number": 2.451, "median_distance_angstrom": 2.064}}, "Sn": {"O": {"number": 5.831, "median_distance_angstrom": 2.064}}}, "spectrum": {"note": "Near and below the gap it includes the defect states that so fast a quench leaves.", "photon_energy_ev": [1.1, 1.6, 2.1, 2.6, 3.1, 3.6, 4.1, 4.6, 5.1], "epsilon_2": [0.0, 0.0, 0.033, 0.199, 0.424, 0.755, 0.994, 1.31, 1.52]}, "notes_on_the_results": {"remarks": ["1 of the 6 melts showed Bragg peaks at first, and ended amorphous only when cooled again, faster.", "Cell 6 gave no elastic constants. They came out unstable, which this method's noise can cause.", "HSE06's highest filled and lowest empty levels at Γ, which may be a defect's, lie 2.07, 1.89, 2.07, 1.88 eV apart in the cells. It puts the six levels on each side of the gap 1.11 eV further apart, on average, than r²SCAN does.", "Tauc's line is fitted to the cells' mean r²SCAN spectrum of independent electrons, raised by that much, where α is 30,000 to 200,000 cm⁻¹. α first reaches 10,000 cm⁻¹ at 2.55 eV and 100,000 cm⁻¹ at 4.20 eV.", "The cells' own indices are 2.193, 2.139, 2.142, 2.117, and those cells' mean density is 6.541 g/cm³.", "These cells' mean spectrum absorbs at the index's wavelength (α is about 1,000 cm⁻¹), so that figure is the real part."]}, "run_times": ["melt and quench on the learned potential PET-MAD-S 1.6, 6 runs (96 to 104 atoms): 1,896 to 4,883 s each on 16 vCPUs (AMD EPYC, Intel Xeon).", "r²SCAN response to a field in our DFT code, 4 runs (96 to 104 atoms): 28 to 31 s each on one H100."]}